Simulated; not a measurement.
{"formula": "Zr4CoNiAs2", "space_group": "Pm", "property": "orbital make-up of the electronic states", "method": {"name": "r²SCAN, with Löwdin's projections of the states", "program": "our DFT code", "known_error": "In our tests on 61 crystals, our DFT code and VASP agreed within 0.05 eV on a centre and 1 point on a share nine times in ten, but another choice of orbitals often changes a share by 10 to 60% of itself, and typically moves a centre by 0.1 eV, or by 0.3 for an early metal's d and 0.7 for a metal's p."}, "notes": ["Our DFT code projects the states on free atoms' orbitals, made orthogonal by Löwdin's method, and our own script averages over energy, so counts and shares are approximate.", "A shell's centre is the mean energy of the middle 80% of its filled states, over all its element's atoms, and its marks are the means around their 10% and 90% points. Its count includes its share of the bonds, so a formally empty shell has one too.", "Energies are from the Fermi level, and states are counted down to −12 eV, or −17 for Zr 4d, As 4s and As 4p. A shell may have gaps between its marks, so its centre is a mean and needn't be a level. Weight in a distant band can pull a mark far out, and the centre too.", "Densities of states are of both spins, and are converged to about 5%, except beside narrow peaks and in dips. Those at the Fermi level are averaged over about 0.1 eV, so beside a steep edge they take in its tail.", "The rest of the states lies in shells that aren't named, such as most elements' outer s, or in no orbital, as between the atoms. Most metals' empty p shells aren't projected on, so their neighbours' counts and shares take in part of that weight.", "The remaining notes are on the crystal's structure and ground state.", "r²SCAN puts the magnetic metals Cr, Fe and Co too low in energy beside many of their compounds, so one that has been made can seem unstable, most of all where that element is among its competing phases."], "caution": "The crystal's structure or ground state is in some doubt; see the notes after the results.", "values": {"filled_shells": {"Zr 4d": {"electrons_per_atom": 3.1, "centre_eV": -2.11, "lower_mark_eV": -5.5, "upper_mark_eV": -0.4}, "Co 3d": {"electrons_per_atom": 7.8, "centre_eV": -2.09, "lower_mark_eV": -3.5, "upper_mark_eV": -0.9}, "Ni 3d": {"electrons_per_atom": 8.8, "centre_eV": -2.28, "lower_mark_eV": -3.5, "upper_mark_eV": -1.2}, "As 4s": {"electrons_per_atom": 1.5, "centre_eV": -12.01, "lower_mark_eV": -12.4, "upper_mark_eV": -8.7}, "As 4p": {"electrons_per_atom": 3.8, "centre_eV": -4.13, "lower_mark_eV": -5.8, "upper_mark_eV": -1.4}}, "states_at_the_fermi_level_per_eV_per_atom": 0.51, "mean_states_per_eV_per_atom_in_ranges_from_the_fermi_level": {"−1.5 to 0 eV": 0.87, "−0.3 to 0 eV": 0.61, "0 to 0.3 eV": 0.58, "0 to 1.5 eV": 0.59}, "shares_at_the_fermi_level_percent": {"Zr 4d": 64, "Co 3d": 12, "Ni 3d": 9, "As 4p": 4, "the rest": 10}, "states_at_the_fermi_level_per_eV_per_atom_of_its_element": {"Zr 4d": 0.65, "Co 3d": 0.5, "Ni 3d": 0.38, "As 4s": 0.008, "As 4p": 0.078}}, "structure": {"cell": {"a": 5.34, "b": 3.706, "c": 7.596, "beta": 109.72}, "sites": [["Zr", "1a", 0, 0, 0], ["Zr", "1a", 0.472, 0, 0.485], ["Zr", "1b", 0.0706, 0.5, 0.6487], ["Zr", "1b", 0.5412, 0.5, 0.1261], ["Co", "1a", 0.3995, 0, 0.8635], ["Ni", "1b", 0.1343, 0.5, 0.2728], ["As", "1a", 0.9063, 0, 0.3561], ["As", "1b", 0.6361, 0.5, 0.7747]], "relaxed_in": "r²SCAN", "starting_structure": "a calculated one from the Open Quantum Materials Database"}, "ground_state": {"method": "r²SCAN", "program": "our DFT code", "energy_above_hull_meV_per_atom": 7, "magnetic_order": "antiferromagnetic"}, "notes_on_the_results": {"notes": ["Within 1.5 eV of the Fermi level the density of states, per eV and atom and averaged over about 0.1 eV, is highest (1.43) at the lower end of that range. Within 1.5 eV of the Fermi level it is lowest (0.43) at the upper end of that range.", "The remaining notes are on the crystal's structure and ground state.", "Only some starts reach its moments, and DFT often gives such a metal moments that the real one lacks, so this one's may not be real."]}, "run_times": {"this_property": ["Our DFT code, r²SCAN single point with density of states (16 atoms, 180 k-points, 1,089-point k-mesh for the density of states, spin-polarised): 6.5 min on 16 vCPUs (AMD EPYC)."]}}